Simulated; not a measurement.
{"formula": "BaCu2O3", "space_group": "Cmmm", "property": "infrared spectrum", "method": {"name": "PBEsol+U (U = 7 eV on Cu), from the harmonic vibrations at Γ and the Born charges", "program": "dft", "known_error": "In our tests of r²SCAN on 200 measured infrared and Raman lines of 41 crystals, half of the frequencies were within 1.6% and nine in ten within 7%, soft ones worst, but no intensity was compared with a measurement; none of those tests was in PBEsol+U."}, "notes": ["By symmetry, the optical modes are 2Ag + 2B1g + 2B3g, seen in Raman spectra alone; and 3B1u + 3B2u + 3B3u, seen in infrared spectra alone.", "The magnetic order has less symmetry than the atoms, and the modes are averaged over its domains, so any splitting that it causes is left out.", "The lines are at their harmonic, transverse frequencies. Stability away from Γ wasn't calculated. Only some are described one by one, mostly the strongest. Intensities are areas, averaged over directions and for a mole of the formula as it's written. A relative one has the largest as 100. Brackets give the direction of the field that is absorbed. Only the main shares of the kinetic energy are given. A line with no motion named may still stretch bonds.", "The remaining notes are on the crystal's structure and ground state.", "r²SCAN can choose the wrong magnetic order, or give one to a crystal that really has none."], "caution": "The crystal's structure or ground state is in some doubt; see the notes after the results.", "values": {"infrared_active_lines": 9, "strongest_line_cm-1": 451, "its_intensity_km_per_mol": 1241, "total_intensity_km_per_mol": 3339, "highest_polar_longitudinal_frequency_cm-1": 647, "lines": [{"frequency_cm-1": 104, "symmetry": "B1u (∥ c)", "relative_intensity": 1, "raman_active": false, "kinetic_energy": "O 39%, Ba 33%, Cu 27%"}, {"frequency_cm-1": 118, "symmetry": "B3u (∥ a)", "relative_intensity": 3, "raman_active": false, "kinetic_energy": "Ba 54%, Cu 36%"}, {"frequency_cm-1": 132, "symmetry": "B2u (∥ b)", "relative_intensity": 7, "raman_active": false, "kinetic_energy": "Ba 56%, Cu 32%"}, {"frequency_cm-1": 134, "symmetry": "B1u (∥ c)", "relative_intensity": 12, "raman_active": false, "kinetic_energy": "O 67%, Ba 22%"}, {"frequency_cm-1": 246, "symmetry": "B1u (∥ c)", "relative_intensity": 21, "raman_active": false, "kinetic_energy": "O 78%, Cu 21%"}, {"frequency_cm-1": 247, "symmetry": "B3u (∥ a)", "relative_intensity": 24, "raman_active": false, "kinetic_energy": "O 94%"}, {"frequency_cm-1": 451, "symmetry": "B3u (∥ a)", "relative_intensity": 100, "raman_active": false, "kinetic_energy": "O 81%, Cu 19%", "motion": "stretches Cu–O"}, {"frequency_cm-1": 519, "symmetry": "B2u (∥ b)", "relative_intensity": 34, "raman_active": false, "kinetic_energy": "O 85%", "motion": "stretches Cu–O"}, {"frequency_cm-1": 577, "symmetry": "B2u (∥ b)", "relative_intensity": 67, "raman_active": false, "kinetic_energy": "O 88%", "motion": "stretches Cu–O"}], "all_absorbing_lines_cm-1": [104, 118, 132, 134, 246, 247, 451, 519, 577], "their_relative_intensities": [1, 3, 7, 12, 21, 24, 100, 34, 67]}, "structure": {"cell": {"a": 3.969, "b": 11.589, "c": 3.894}, "sites": [["Ba", "2a", 0, 0, 0], ["Cu", "4j", 0, 0.3357, 0.5], ["O", "2c", 0.5, 0, 0.5], ["O", "4j", 0, 0.1736, 0.5]], "relaxed_in": "r²SCAN", "starting_structure": "a calculated one, made by putting other elements into a structure from the Materials Project or the Crystallography Open Database and relaxing it with the learned potential PET-OMat"}, "ground_state": {"method": "r²SCAN", "program": "dft", "energy_above_hull_meV_per_atom": 11, "magnetic_order": "antiferromagnetic"}, "notes_on_the_results": {"notes": ["Perturbation theory here doesn't take r²SCAN with spin, so the crystal was relaxed again in PBEsol+U, with a U of 7 eV on Cu. These results are for that crystal, and the structure that is given is the one from which it began. The new cell is 1.3% smaller, and its gap on the k-mesh is 1.12 eV.", "The Born charges, as means over directions and each element's atoms, are 2.85 for Ba, 1.76 for Cu and −2.12 for O.", "The remaining notes are on the crystal's structure and ground state.", "Without a U, the gap in r²SCAN of a compound with moments on an open d shell can be several times too narrow."]}, "run_times": {"this_property": ["PBEsol+U single point, 4 runs (12 atoms, spin-polarised): from 4 s (36 k-points, light settings) to 17 s (48 k-points) on 4 vCPUs (AMD EPYC), summing to 36 s.", "PBEsol+U single point (12 atoms, 245 k-points, spin-polarised): 17 s on 16 vCPUs (AMD EPYC).", "PBEsol+U search for the lowest filling of the orbitals, 2 runs (12 atoms, 18 k-points, spin-polarised, light settings): 3 to 5 s each on 4 vCPUs (AMD EPYC).", "PBEsol+U relaxation (12 atoms, 48 k-points, spin-polarised, 7 steps): 52 s on 4 vCPUs (AMD EPYC).", "PBEsol+U single point with band energies, 3 runs (12 atoms, 245 k-points, spin-polarised): from 14 s (bands at 102 k-points) to 28 s (bands at 75 k-points) on 16 vCPUs, summing to 57 s.", "PBEsol+U DFPT Γ-point phonons, permittivity and Born charges with their ground state (12 atoms, 147 k-points, spin-polarised): 21 min on 16 vCPUs (AMD EPYC).", "Together these used 6.0 vCPU-hours."]}}